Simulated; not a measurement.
{"property": "core-level binding energies and their shifts (XPS)", "surface": "Ru(0001), with a quarter layer of O in hcp hollows (2×2)", "species": "GaMe3 (trimethylgallium), adsorbed whole. 1 of its H is bonded to 1 Ru of the surface; its Ga is bonded to 1 O of the surface.", "structure_from": "r²SCAN+rVV10 in our DFT code relaxed it, after a search with a learned potential. It's the lowest structure found in which the adsorbate stays whole, but the search also met a lower product of a reaction. In that functional it lies at -1.27 eV from the clean slab and the free adsorbate.", "series": ["Core levels after adsorption of compounds of Ga on Ru(0001), with a quarter layer of O in hcp hollows (2×2), changing the ligands", "Core levels after adsorption of the compounds MMe3 on Ru(0001), with a quarter layer of O in hcp hollows (2×2), changing the central atom M", "Core levels after adsorption of GaMe3 on metals with adsorbed O, changing the metal, with its usual cover of O", "Core levels after adsorption of GaMe3 on the metals, nitrides and oxides that meet in selective deposition, changing the surface", "Core levels after adsorption of GaMe3 on Ru(0001), changing how the surface is ended"], "slab": "The slab was cut from the bulk crystal, with 4 atomic layers. The lowest 2 are held at the bulk's places. Here its cell has 64 Ru, 4 O, Ga, 3 C and 9 H in all, on 1.01 nm², which makes 0.99 of the added species per nm².", "definition": "A binding energy is the energy that takes one electron out of that atom's core shell, with the other electrons relaxed and the nuclei held, as in the main line of an X-ray photoelectron spectrum (XPS). It counts from the Fermi level. For a shift from a gas, the clean face's work function is added. A shift is this line less the other, so that a positive one is a higher binding energy. Its initial-state part is the change in the depth of the shell's Kohn–Sham level without a hole, and its final-state part is the rest, which is negative where the hole is better screened. Satellites, multiplets and vibrations are left out.", "method": "Plane-wave PAW DFT in VASP 6.6.1, in r²SCAN, RPBE and PBEsol, all on that one structure, with a cutoff of 450 eV, real-space projectors, Gaussian smearing of 0.15 eV, a shifted 3×3 mesh, and the Coulomb kernel cut off across the vacuum. The PAW files are Ru, O, Ga_d, C and H. Each energy is the difference of two self-consistent total energies, with and without the hole (ΔSCF). The hole is spherical and has no spin, and the rest of the core is frozen. The runs have no spin. The electron goes to the Fermi level. Our own classical correction, for a charge and its mirror image with the calculated dipole, takes out the repulsion of the hole's periodic images. Charges are Bader's, from critic2, and count the hole's own. They're only a rough guide to a shift, since a hole makes its atom's basin swell, and the border between two atoms of one element moves easily. So a species' gain of Bader electrons overstates what the hole draws from the slab, most of all where its atom is bonded to the surface. A bond here is a distance within about 0.4 Å of the sum of two covalent radii.", "scale": "The calculation gives only differences, so each functional is made to match one measured line of each element, which no shift depends on: Ga 2p3/2 at 1116.4 eV from the Fermi level in gallium (as given by the X-Ray Data Booklet); C 1s at 290.84 eV in CH4 gas (as given by Wang and Chong, 2025); O 1s at 539.9 eV in H2O gas (as given by Ozaki et al., 2016); Ru 3d5/2 at 280 eV from the Fermi level in ruthenium (as given by the X-Ray Data Booklet).", "known_errors": "Our lab check was on faces of metals, clean and with atoms or small molecules. r²SCAN missed 19 measured shifts of the substrate's own top atoms by 0.07 eV on average, or 20% of their mean size (RPBE by 0.06 eV and PBEsol by 0.06 eV), and by 0.1 at most, and had the right sign in 15 of the 15 of 0.2 eV or more. It missed 34 binding energies by 0.20 eV on average, or 0.05% (RPBE by 0.26 eV and PBEsol by 0.27 eV), and by 0.7 at most. In a change of those from one species or surface to another it missed by 0.29 eV, or 23% of the changes' mean size. That met our own marks. It had no case like this one, with such a species on this sort of substrate, so these values' errors may be larger. The scale of Ga is set in a metallic crystal, and carries over to other materials less well. On such scales r²SCAN's binding energies of gases were off from measurements by -0.1 to +0.1 eV for Sn, -1.2 to -0.3 eV for Ti, -1.1 to -0.3 eV for Cr, +0.3 to +0.4 eV for Fe and +0.2 to +0.9 eV for Co (at most 0.3%), and no other element was tested. A distance between such a line and another element's has that error too, and shifts between like compounds should be surer. On the molecules by which we chose the PAW files, r²SCAN's shifts differed on average from those of all-electron PySCF, whose whole core relaxes, by 0.04 eV for Ga (2%; 4 molecules; 0.29 eV in the final-state part alone), 0.05 eV for C (1%; 10 molecules; 0.03 eV in the final-state part alone), 0.03 eV for O (2%; 8 molecules; 0.05 eV in the final-state part alone) and 0.34 eV for Ru (5%; 3 molecules; 0.07 eV in the final-state part alone). In tests on Al, Cu or Ru, a line moved by 0.02 eV on average and 0.07 at most with the holes twice as far apart, at the same coverage (6 holes, in PBEsol); by 0.01 eV on average and 0.02 at most with a finer k-mesh (6 holes, in PBEsol); by 0.04 eV on average and 0.14 at most with a cutoff of 600 eV and exact projectors (6 holes, in r²SCAN). At the top of a tall species the holes' distance moved one by 0.11 eV. No thicker slab of a metal was tested. No shift of a surface species from a free molecule was checked against measurements, and such a one also has the error of the face's vacuum level. The lines are for this coverage, and include the field of the species in the other cells. In three PBEsol tests outside metals, a quarter of the coverage moved a line by 0.14 to 0.37 eV, or 14 to 27% of the species' change to the vacuum level. A line also depends on its structure: bonds 0.02 Å shorter moved one molecule's Hf 4f by 0.22 eV.", "substrate": {"about": "Its own lines are of a hole in a supercell of 96 atoms of the bulk crystal, at the slab's calculated lattice. The scales' crystals have lattices of their own, so even a pure metal's line can differ a little from the one that sets its scale.", "binding_energy_eV": {"Ru 3d5/2": {"r²SCAN": 279.99, "RPBE": 280.0, "PBEsol": 279.99}}, "clean_face's_work_function_eV": {"r²SCAN": 5.21, "RPBE": 5.02, "PBEsol": 5.3}, "work_function_with_the_species_in_r²SCAN_eV": 5.04}, "lines": [{"line": "Ga 2p3/2", "atom": "Ga1", "which_is": "Ga in GaMe3, bonded to 3 C, and to O of the surface", "atoms_like_it_with_itself": 1, "bond_lengths_ang": {"C": [1.97, 1.97, 2.03], "surface O": [2.12]}, "height_over_the_clean_face's_outermost_heavy_atom_ang": 2.1, "binding_energy_eV": {"r²SCAN": 1115.96, "RPBE": 1115.93, "PBEsol": 1115.83}, "shifts": [{"from": "free GaMe3's Ga bonded to 3 C", "eV": {"r²SCAN": -1.99, "RPBE": -2.05, "PBEsol": -1.94}, "initial-state_part_in_r²SCAN_eV": 0.07, "final-state_part_in_r²SCAN_eV": -2.06}], "in_r²SCAN": {"bader_charge_without_and_with_the_hole_e": [1.33, 1.6], "species'_gain_of_bader_electrons_with_the_hole": 0.38, "correction_for_the_hole's_images_already_included_eV": -0.11}}, {"line": "C 1s", "atom": "C2", "which_is": "C in GaMe3, bonded to 3 H and Ga", "atoms_like_it_with_itself": 2, "bond_lengths_ang": {"H": [1.09, 1.09, 1.09], "Ga": [1.97]}, "height_over_the_clean_face's_outermost_heavy_atom_ang": 2.5, "binding_energy_eV": {"r²SCAN": 282.84, "RPBE": 282.95, "PBEsol": 282.87}, "shifts": [{"from": "free GaMe3's C bonded to 3 H and Ga", "eV": {"r²SCAN": -1.52, "RPBE": -1.59, "PBEsol": -1.5}, "initial-state_part_in_r²SCAN_eV": 0.23, "final-state_part_in_r²SCAN_eV": -1.75}], "in_r²SCAN": {"bader_charge_without_and_with_the_hole_e": [-0.39, -1.22], "species'_gain_of_bader_electrons_with_the_hole": 0.29, "correction_for_the_hole's_images_already_included_eV": -0.2}}, {"line": "C 1s", "atom": "C3", "which_is": "C in GaMe3, bonded to 3 H and Ga", "atoms_like_it_with_itself": 1, "bond_lengths_ang": {"H": [1.09, 1.09, 1.13], "Ga": [2.03]}, "height_over_the_clean_face's_outermost_heavy_atom_ang": 1.5, "binding_energy_eV": {"r²SCAN": 282.79, "RPBE": 282.85, "PBEsol": 282.85}, "shifts": [{"from": "free GaMe3's C bonded to 3 H and Ga", "eV": {"r²SCAN": -1.58, "RPBE": -1.69, "PBEsol": -1.52}, "initial-state_part_in_r²SCAN_eV": 1.12, "final-state_part_in_r²SCAN_eV": -2.7}], "in_r²SCAN": {"bader_charge_without_and_with_the_hole_e": [-0.42, -1.23], "species'_gain_of_bader_electrons_with_the_hole": 0.4, "correction_for_the_hole's_images_already_included_eV": -0.05}}, {"line": "O 1s", "atom": "O4", "which_is": "surface O bonded to 3 Ru, and to Ga of the species", "atoms_like_it_with_itself": 1, "bond_lengths_ang": {"Ru": [2.04, 2.04, 2.05], "species Ga": [2.12]}, "height_over_the_clean_face's_outermost_heavy_atom_ang": 0.0, "binding_energy_eV": {"r²SCAN": 530.39, "RPBE": 530.46, "PBEsol": 530.71}, "in_r²SCAN": {"bader_charge_without_and_with_the_hole_e": [-1.0, -0.72], "correction_for_the_hole's_images_already_included_eV": 0.0}}, {"line": "Ru 3d5/2", "atom": "Ru5", "which_is": "surface Ru bonded to H and 9 Ru", "atoms_like_it_with_itself": 1, "bond_lengths_ang": {"H": [2.0], "Ru": "2.58 to 2.72"}, "height_over_the_clean_face's_outermost_heavy_atom_ang": -1.2, "binding_energy_eV": {"r²SCAN": 279.58, "RPBE": 279.61, "PBEsol": 279.64}, "shifts": [{"from": "the substrate's own line", "eV": {"r²SCAN": -0.41, "RPBE": -0.38, "PBEsol": -0.35}, "initial-state_part_in_r²SCAN_eV": -0.38, "final-state_part_in_r²SCAN_eV": -0.03}], "in_r²SCAN": {"bader_charge_without_and_with_the_hole_e": [0.06, -0.23], "correction_for_the_hole's_images_already_included_eV": 0.0}}], "agreement_of_the_functionals": {"shifts_whose_sign_they_agree_on": 4, "shifts_whose_sign_they_disagree_on": 0, "their_mean_span": "0.11 eV, or 8% of the shifts' mean size"}, "clean_face's_top_atoms'_binding_energies_in_r²SCAN_eV": ["O bonded to 3 Ru, 0.0 Å deep: 530.12", "Ru bonded to O and 9 Ru, 1.1 Å deep: 280.10", "Ru bonded to 9 Ru, 1.2 Å deep: 279.49", "Ru bonded to 12 Ru, 3.2 Å deep: 280.20"], "structure": {"about": "In Å, with z along the outward normal. The atoms with lines are numbered, and the rest of the species and the slab's nearest atoms follow.", "cell_ang": [[10.788, 0.0, 0.0], [-5.394, 9.343, 0.0], [0.0, 0.0, 22.0]], "atoms": ["Ga1 0.00 0.00 0.00", "C2 0.33 -1.88 0.48", "C3 1.63 1.06 -0.58", "O4 -0.59 -0.35 -2.01", "Ru5 2.06 1.19 -3.24", "H 2.01 0.40 -1.41", "H 2.48 1.15 0.10", "H 1.32 2.07 -0.89", "C -1.58 1.04 0.54", "H -1.58 1.25 1.61", "H -2.49 0.48 0.31", "H -1.62 1.99 0.01", "H -0.53 -2.49 0.17", "H 1.22 -2.27 -0.01", "H 0.44 -2.01 1.56", "Ru 0.80 -1.20 -3.22", "Ru -0.64 1.29 -3.21", "Ru -2.05 -1.18 -3.18", "Ru 2.08 -0.38 -5.28", "Ru 0.70 1.99 -5.29", "Ru 3.44 1.99 -5.27", "O 2.07 4.32 -2.07", "Ru 3.35 -1.19 -3.20", "Ru 0.64 3.50 -3.20", "Ru 4.77 1.29 -3.19", "Ru 3.51 3.49 -3.19", "O 4.77 -0.37 -2.06", "Ru -0.62 -0.36 -5.33", "Ru -0.63 -3.47 -3.28", "Ru -3.32 1.20 -3.28", "Ru 2.07 -3.39 -3.19", "Ru -1.89 3.49 -3.19", "O -3.31 4.31 -2.06"]}, "run_times": ["the ground state of a slab in VASP, in PBEsol and then RPBE and then r²SCAN (81 atoms): 2,437 s on 16 vCPUs (Intel Xeon).", "a core hole of a slab in VASP, in PBEsol and then RPBE and then r²SCAN, 5 runs (81 atoms): 1,320 to 2,827 s each on 16 vCPUs (AMD EPYC)."]}